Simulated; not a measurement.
{"fragment": "I", "formula": "I", "covered_by": "PF3*, 5 in the cell, or 4.3 a nm²", "face": "CoSi(100)", "about": "Part of a network of reactions for the thermal atomic layer deposition of CoSi on itself. The slab was cut from the crystal at rev-vdW-DF2's lattice (a = 4.419 Å), and is 7.5 Å thick, with its lowest 50% of atoms held and Co and Si outermost. In rev-vdW-DF2 it had the lowest surface energy, by only 1 to 3%, of 29 endings of 6 low-index faces that aren't polar, each in its smallest cell, at chemical potentials midway between those of the film's equilibria with its two neighbouring solids. In rev-vdW-DF2's tests of this slab with Cl, CO and an adatom, a finer k-mesh than the energies' moved an energy of adsorption by up to 0.008 eV (0.5%), a wider cell (where the site was the same) by 0.005 eV (0.3%), and more held layers by 0.01 eV (0.7%), where the percentages are of those energies' mean size. The clean slab has no moment in rev-vdW-DF2, but r²SCAN+rVV10 has a magnetic state that is 20 meV an atom lower, which isn't used.", "method": "Plane-wave PAW DFT in our DFT code. rev-vdW-DF2 made the structures and vibrations, from starts that learned potentials proposed, and r²SCAN+rVV10, optB88-vdW and RPBE are single points on those structures. optB88-vdW is close kin to rev-vdW-DF2, so their agreement shows little. RPBE has no dispersion, so it binds large fragments too weakly, to the slab and to each other. A star marks what is adsorbed. Energies are electronic, with no zero-point energy unless they say so. PET-MAD ran with D3 dispersion. The slab is Co48Si48, with its lowest 48 atoms held, in a cell of 1.17 nm² by 25 Å, with a dipole correction. Its k-mesh is 2×2 shifted for structures and 3×3 for energies, which are extrapolated from a Gaussian smearing of 0.2 eV. Each energy had a search for lower electronic states. rev-vdW-DF2's also tested for a magnet, and the other methods have spin only where it found one. In a bond or a structure the slab's atoms are marked (s) and the layer's (l), and z is from the slab's highest atom under the layer alone. Atoms count as bonded within 1.22 times the sum of their covalent radii plus 0.1 Å, and hollows of different stacking aren't told apart. Wavenumbers are with the slab held still, so by the reduced mass the stretch of a bond to one of its atoms is too low, by up to about half where that atom is much the lighter. The layer is held still too, so the stretch of a heavy atom's bond to one of its light atoms can be several times too low. The layer's copies are spectators, and whatever the equation names is added to them. Every structure has that same count, which stay whole on the slab but are arranged anew, and its energy is taken against the layer alone, as its own search arranged it, which needn't be the lowest way. What is added can squeeze the spectators into the rest of a small cell, which can cost more than on a wide face at this coverage. Only a metal atom that is added, bare or in a complex, may bond to spectators, and not if one of its ligands is their like. Any other bond to one counts as another species, and so as another step. Whether such a layer would form, or last at a process's temperature, isn't tested here.", "the_layer_alone_in_rev-vdW-DF2": {"copies_by_their_bonds": {"P to 1 Co": 5}}, "known_errors": ["Against 9 binding energies of H, O and small molecules on Ru, Rh and Ir, derived from measurements, the mean absolute error was 0.33 eV (29% of the mean size) in rev-vdW-DF2, 0.49 (43%) in r²SCAN+rVV10, 0.33 (29%) in optB88-vdW and 0.29 (25%) in RPBE. In rev-vdW-DF2, all of them were too strong. RPBE's error is mostly that of NH₃ and two alkanes, which it binds too weakly or not at all. In rev-vdW-DF2, 7 differences between them of over 0.2 eV (0.61 on average) were 25% off, and 100% had the right sign. So rev-vdW-DF2 missed our pass mark (0.2 eV and 25%, with differences under 50% off and 85% right in sign). Trends between faces are barely tested. No measured case had a halogen, a precursor or a large ligand, or was on Mo or a compound.", "That check is of clean faces. Among spectators only two values were checked, water's binding among O on Ru and CO's barrier to burning among O on Rh (with 0.44 of a layer, against the measured 0.5), and the mean absolute error was 0.18 eV (20% of the mean size) in rev-vdW-DF2, 0.33 (37%) in r²SCAN+rVV10, 0.18 (21%) in optB88-vdW and 0.27 (30%) in RPBE. These are too few for a pass.", "A lower arrangement may exist. A fragment that is no step's reactant has seldom had such a start.", "Of 161 random states and tops on covered faces, a search twice as long from another seed found one lower by over 0.1 eV for 29 (18%), by 1.12 eV at most, and only a higher one for 25. It found one for 1 of the 2 that had none.", "In 14 random cases with no spin in the narrower cells, VASP's r²SCAN+rVV10 gave the saddles' heights over their two ends within 0.008 eV of this program's on average (1.0% of their mean size), and 0.04 eV at worst."], "search": "The learned potential PET-MAD relaxed 68 starts, and then 32 changes to the lowest. Some were set aside, as it bonded to a spectator (1 start). Another learned potential relaxed the lowest again. DFT relaxed 5 of the proposed structures.", "reaction": "I(g) → I*", "its_energy_eV": {"covered": {"rev-vdW-DF2": -2.57, "r²SCAN+rVV10": -2.67, "optB88-vdW": -2.58, "RPBE": -1.75, "range": "0.92 eV, 38% of their mean size (0.10 eV without RPBE)", "signs": "agree"}, "clean": {"rev-vdW-DF2": -2.7, "r²SCAN+rVV10": -2.79, "optB88-vdW": -2.69, "RPBE": -2.19}}, "rise_from_the_clean_face_eV": {"rev-vdW-DF2": 0.13, "r²SCAN+rVV10": 0.12, "optB88-vdW": 0.11, "RPBE": 0.43, "range": "0.32 eV, 162% of their mean size (0.02 eV without RPBE)", "signs": "agree"}, "in_rev-vdW-DF2": {"bonded": "I to 1 Co and 1 Si", "bonded_on_the_clean_face": "I to 1 Co and 1 Si", "bonds_to_the_slab_Å": {"I1–Co(s)": [2.58], "I1–Si(s)": [2.72]}, "bader_charge_e": -0.22, "work_function_eV": {"the_layer_alone": 5.52, "with_it": 5.5}, "wavenumbers_cm-1": "48 73 123", "to_the_nearest_spectators_Å": ["I1–F(l) 3.22", "I1–F(l) 3.27", "I1–F(l) 3.67"], "structure_Å": "I1 0.00 0.00 2.29; Si(s) 0.69 -1.26 -0.03; Co(s) -0.36 0.87 -0.11; F(l) -2.91 -1.20 2.96; F(l) 3.18 -0.67 2.67; F(l) -0.15 -3.66 2.60"}, "run_times": ["a search for a fragment's layers with the learned potential PET-MAD (132 atoms): 3,594 s on 16 vCPUs (AMD EPYC).", "anneals by molecular dynamics, and relaxations with a learned potential, and not DFT (116 atoms): 90 s on one shared H100.", "relaxations with a learned potential, and not DFT, 2 runs (116 to 117 atoms): 2 to 3 s each on one shared H100.", "rev-vdW-DF2 relaxation of a slab in our DFT code, 9 runs (116 to 117 atoms): 90 to 266 s each on 16 vCPUs (AMD EPYC, Intel Xeon).", "rev-vdW-DF2 single point on a slab in our DFT code, with a search for lower electronic states, 4 runs (116 to 117 atoms): 25 to 815 s each on 16 vCPUs (AMD EPYC).", "a search for a fragment's poses with the learned potential PET-MAD (97 atoms): 47 s on 16 vCPUs (AMD EPYC).", "a search for a fragment's poses among spectators with the learned potential PET-MAD (117 atoms): 381 s on 16 vCPUs (Intel Xeon).", "r²SCAN+rVV10 single point on a slab in our DFT code, with a search for lower electronic states, 2 runs (116 to 117 atoms): 291 to 342 s each on 16 vCPUs (Intel Xeon).", "optB88-vdW single point on a slab in our DFT code, with a search for lower electronic states, 2 runs (116 to 117 atoms): 70 to 99 s each on 16 vCPUs (AMD EPYC).", "RPBE single point on a slab in our DFT code, with a search for lower electronic states, 2 runs (116 to 117 atoms): 47 to 54 s each on 16 vCPUs (AMD EPYC).", "rev-vdW-DF2 force constants of an adsorbate by finite differences in our DFT code (117 atoms): 283 s on 16 vCPUs (AMD EPYC)."]}